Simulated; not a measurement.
{"formula": "Mg2NiGe2", "space_group": "C2/m", "property": "optical response and colour of a metal", "method": {"name": "r²SCAN", "program": "dft", "known_error": "In our tests on 21 metals, its reflectance near 633 nm missed the measured one by 4 percentage points in the median, but by 19 to 28 in copper, TiN and AuAl₂, and in an earlier test by 38 in VN."}, "notes": ["The spectrum is that of independent particles, without local fields or spin–orbit coupling. The free electrons' damping isn't calculated, but taken as 0.1 eV. The transitions between bands are smeared by 0.1 eV, and their lifetimes, which would smooth peaks and dips, are left out.", "A reflectance is a flat surface's at normal incidence, and the colour is that of its mirror reflection in daylight. They and ε are means over polarisations. The film is free-standing and has that mean ε, and the sunlight is AM1.5G. The sphere is far smaller than the wavelength, and a value for a range is a mean over photon energy. The dip is the lowest clear local minimum from 390 to 750 nm, and its place is only rough.", "The lowest plasmon is taken as the first energy at which ε₁ rises through zero with an ε₂ under 2, or under 5 if that zero is sharp. The strongest peak of energy loss can lie far higher. Over 8 eV ε₁ often grazes zero, so the plasmon can be many eV wide, and another zero could have counted. Its energy hasn't been tested against measurement."], "structure": {"cell": {"a": 9.639, "b": 4.082, "c": 9.583, "beta": 117.08}, "sites": [["Mg", "4i", 0.0035, 0, 0.3296], ["Mg", "4i", 0.1874, 0, 0.1096], ["Ni", "4i", 0.2779, 0, 0.6485], ["Ge", "4i", 0.35, 0, 0.4362], ["Ge", "4i", 0.4788, 0, 0.1211]], "relaxed_in": "r²SCAN", "starting_structure": "a guess, made by putting other elements into a known structure and scaling its cell"}, "values": {"unscreened_plasma_energy_of_free_electrons_eV": 4.77, "least_unscreened_plasma_energy_over_polarisations_eV": 3.68, "polarisation_of_plasmon_and_onset": "in the direction in which the crystal conducts best", "lowest_plasmon_eV": 15.78, "interband_onset_eV": null, "reflectance_percent": {"450 nm": 53, "550 nm": 49, "633 nm": 47, "650 nm": 48}, "permittivity_at_633_nm": {"ε1": 5.4, "ε2": 19}, "dip_in_reflectance": {"wavelength_nm": 610, "reflectance_percent": 46}, "interband_ε2": {"0.5 eV": 42, "0.75 eV": 25, "1 eV": 17, "1.25 eV": 16, "1.5 eV": 13, "2 eV": 19, "3 eV": 19, "5 eV": 8.5}, "colour_CIELAB": {"L*": 75, "a*": -1, "b*": -4, "C*": 4}, "sunlight_absorbed_by_an_opaque_piece_percent": 44, "daylight_through_a_10_nm_film_percent": 23, "width_of_hyperbolic_range_eV": 0.0, "absorption_of_a_small_sphere_in_water_um2_per_um3": {"400 to 700 nm": 12, "700 to 1350 nm": 7.0}, "mean_interband_ε2_from_800_to_2500_nm": 21}, "ground_state": {"method": "r²SCAN", "program": "dft", "energy_above_hull_meV_per_atom": 37, "magnetic_order": "none"}, "notes_on_the_results": {"notes": ["The free electrons' plasma energy is 4.77 eV (5.7 along b, 4.7 at 42° from a and 3.7 at 15° from c). The plasmon is given for light polarised in the direction in which the crystal conducts best. That polarisation's ε₁ first rises through zero at 1.90 eV, but with an ε₂ of 9.0 that is too damped to count as a plasmon. The lowest zero that is sharp, or has little loss, is the plasmon at 15.78 eV.", "Up to 8 eV, the mean ε₂ of the transitions between bands has a local peak of 21 at 2.7 eV. For light polarised in the direction in which the crystal conducts best, the ε₂ of the transitions between bands is already over 1 at 0.3 eV, the lowest energy that is looked at, so no onset is given. A clear window, in which it stays under 1 just above the plasmon, is looked for only where the plasmon lies under 5 eV.", "At 633 nm, by axis, ε is 1.4 + 9.0i along b, 4.1 + 24i nearly perpendicular to the ab plane and 11 + 24i at 9° from a. Depending on the polarisation, the reflectance runs from 38 to 58%, a contrast of 20 points.", "The absorption of a small sphere of it in water has no strong, clear peak between 0.5 and 5 eV, but rises to 60 μm² per μm³ by 5 eV. The sphere's plasmon needs ε₁ near −3.5 and a small ε₂.", "From 2.20 eV to 3.15 eV, ε₁ is negative for one polarisation and positive for another, and that is the widest of several such stretches. But to count as hyperbolic it has to be larger in size than ε₂ in both, and no such range is 0.05 eV wide. Within that stretch it comes nearest at 2.81 eV, where ε is −3.8 + 22i at 13° from c and 2.9 + 17i along b.", "The remaining notes are on the crystal's structure and ground state.", "The crystal's relaxation began in space group P-1 with 10 atoms in the primitive cell, and ended within 0.03 Å of the higher symmetry of space group C2/m."]}, "run_times": {"this_property": ["r²SCAN single point with independent-particle optics (10 atoms, 440 k-points, 220-point k-mesh for the optics, 129 bands, k·p interpolation between the k-points): 1.7 min on 16 vCPUs (AMD EPYC)."]}}